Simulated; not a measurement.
{"formula": "KLiCN2", "space_group": "P2/c", "property": "relaxed structure and formation energy", "method": {"name": "r²SCAN", "program": "dft", "known_error": "On compounds other than oxides and halides in our tests, it missed measured formation enthalpies by 0.06 eV per atom and volumes by 1.6% on average. Its competing phases and elements may have used any of our builds. Put on one zero, their energies agreed within 0.13 meV per atom in nine of ten, but about one magnetic run in fifty ended in another state."}, "notes": ["A learned potential took the relaxation's first steps, and DFT finished it. No distortion of lower symmetry was looked for, except any that an order of spins or orbitals brings, so the crystal may be unstable against one.", "The hull is built from a list of measured and predicted phases of these elements, in the same method. Most of those were relaxed by a learned potential and then loosely by DFT, which in a few left the potential's cell as it was.", "The formation energy is relative to bcc K, bcc Li, graphite and N₂ molecules.", "Our list of phases has no other structure of this formula, so none was compared.", "The gap in r²SCAN is typically 20 to 30% too narrow, by our tests."], "values": {"formation_energy_eV_per_atom": -0.632, "energy_above_hull_meV_per_atom": 49, "cohesive_energy_eV_per_atom": 4.56, "band_gap_eV": 4.17, "gap_is_direct": false, "least_direct_gap_eV": 4.73, "density_g_per_cm3": 2.08, "volume_Å3_per_atom": 13.72, "magnetic_order": "none", "dimensions_of_bonding": 3, "is_polar": false, "nearest_neighbours_Å": {"C–N": 1.24, "Li–N": 2.1, "K–N": 2.84}, "neighbours": {"K": "6 N (2 at 2.84, 2 at 2.89 and 2 at 3.01 Å), 2 Li at 3.02 Å and 2 C at 3.04 Å", "Li": "4 N (2 at 2.10 and 2 at 2.13 Å) and 2 C at 2.53 Å [2 more C at 2.63 Å]", "C": "2 N at 1.24 Å (180° apart), 4 Li (2 at 2.53 and 2 at 2.63 Å) and 2 K at 3.04 Å", "N": "1 C at 1.24 Å, 2 Li at 2.10 and 2.13 Å and 3 K (1 at 2.84, 1 at 2.89 and 1 at 3.01 Å)"}, "shortest_distances_of_other_pairs_Å": {"Li–Li": 2.99, "K–K": 3.6}, "lowest_mixture_of_other_formulas": [{"formula": "K2CN2", "space_group": "C2/m", "share_of_atoms": 0.5, "formation_energy_eV_per_atom": -0.598, "structure_is_from": "the Materials Project"}, {"formula": "Li2CN2", "space_group": "I4/mmm", "share_of_atoms": 0.5, "formation_energy_eV_per_atom": -0.765, "structure_is_from": "the Materials Project"}], "energy_above_that_mixture_meV_per_atom": 49}, "structure": {"cell": {"a": 5.657, "b": 4.207, "c": 5.969, "beta": 105}, "sites": [["K", "2e", 0, 0.2394, 0.25], ["Li", "2f", 0.5, 0.9849, 0.25], ["C", "2b", 0.5, 0.5, 0], ["N", "4g", 0.3422, 0.29, 0.9663]], "relaxed_in": "r²SCAN", "before_relaxation": {"source": "a calculated one from the Alexandria database", "space_group": "P2/c", "cell": {"a": 5.718, "b": 4.228, "c": 6.106, "beta": 103.78}, "sites": [["K", "2e", 0, 0.2477, 0.25], ["Li", "2f", 0.5, 0.9838, 0.25], ["C", "2b", 0.5, 0.5, 0], ["N", "4g", 0.3423, 0.2907, 0.97]]}}, "notes_on_the_results": {"notes": ["Through its 4 N, Li shares edges with 2 Li. That count leaves out K and C.", "No moments survive from a start with parallel spins.", "The band gap is indirect, from the zone-boundary point k = (0, 0.5, 0) to Γ. The least direct gap lies at the zone-boundary point k = (0.5, 0.5, 0). Here k is in the reciprocal axes of the conventional cell."]}, "run_times": {"relaxation_and_ground_state": ["The learned potential PET-MAD, first guess at the structure, which DFT may not use (10 atoms): 17 s on 4 vCPUs (AMD EPYC).", "r²SCAN single point, 2 runs (10 atoms): 11 s (60 k-points, spin-polarised) and 15 s (280 k-points) on 4 vCPUs (Intel Xeon).", "r²SCAN relaxation (10 atoms, 60 k-points, 5 steps): 13 s on 4 vCPUs (Intel Xeon).", "r²SCAN single point with band energies, 3 runs (10 atoms, 60 k-points): from 8 s (bands at 10 k-points) to 13 s (bands at 153 k-points) on 4 vCPUs (Intel Xeon), summing to 30 s.", "Together these used 5.7 vCPU-minutes."]}}